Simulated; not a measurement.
{"material": "amorphous Ga₆₅In₂₇Zn₈ oxide", "nominal_atomic_percent": {"Ga": 26.42, "In": 10.98, "O": 59.35, "Zn": 3.25}, "how_its_cells_were_made": "The learned potential PET-MAD-S 1.6 cooled 6 melts of about 101 atoms (starting temperature 2900 to 3600 K) at 65 to 79 K/ps, with its pressure corrected to DFT's, to 45% of their starting temperature, and then to 300 K in a few ps. VASP, in r²SCAN+rVV10 without spin, then relaxed each glass's atoms and volume at 0 K. Springs kept the hot anions from pairing. So fast a quench leaves more disorder than a real glass has, and the composition may really crystallise or unmix.", "cell": "Number 6 of 6. One cell's values scatter about the glass's.", "atoms_in_the_cell": {"Ga": 27, "In": 11, "O": 61, "Zn": 4}, "structure": {"method": "A learned potential's quench, last relaxed in r²SCAN+rVV10 by our DFT code.", "cubic_cell_side_angstrom": 10.738, "positions_angstrom": {"Ga": [[0.8, 5.13, 7.79], [4.93, 1.63, 2.26], [2.06, 2.78, 10.0], [7.33, 3.22, 4.42], [5.36, 1.51, 5.94], [3.5, 9.33, 5.2], [0.45, 0.85, 7.91], [9.88, 10.24, 10.15], [2.95, 2.92, 7.14], [6.14, 7.15, 0.65], [8.21, 6.23, 4.11], [3.25, 10.48, 0.45], [4.07, 6.64, 3.31], [5.94, 7.82, 8.17], [3.84, 5.43, 9.01], [3.07, 7.44, 0.24], [7.46, 1.65, 1.0], [8.94, 3.18, 7.2], [2.42, 1.1, 4.67], [0.64, 6.56, 4.57], [7.35, 5.08, 9.23], [7.93, 0.52, 4.03], [6.45, 8.52, 5.2], [1.82, 8.71, 2.59], [8.4, 5.05, 1.59], [7.02, 9.89, 10.45], [3.09, 6.48, 6.16]], "In": [[0.0, 6.8, 10.44], [8.92, 8.88, 2.16], [9.1, 7.28, 7.02], [5.95, 5.19, 6.53], [1.34, 4.84, 1.83], [0.07, 9.96, 4.86], [2.0, 8.63, 8.36], [0.06, 3.12, 4.74], [8.09, 10.52, 7.25], [5.05, 2.43, 9.67], [10.0, 3.19, 10.41]], "O": [[10.12, 5.13, 0.83], [1.52, 6.88, 1.18], [4.36, 5.48, 5.15], [4.64, 2.2, 7.5], [4.52, 6.3, 10.63], [1.67, 10.24, 1.43], [3.52, 3.95, 10.11], [8.56, 3.76, 8.91], [1.2, 0.31, 6.23], [0.82, 4.2, 9.41], [4.65, 6.58, 7.64], [9.26, 9.16, 6.17], [10.57, 3.88, 6.67], [5.53, 2.93, 1.05], [8.43, 3.17, 1.01], [9.44, 1.39, 7.3], [5.72, 4.38, 8.69], [0.37, 9.8, 8.62], [6.51, 0.98, 10.18], [3.33, 4.92, 2.56], [4.05, 0.35, 5.39], [1.15, 2.9, 0.96], [4.74, 10.67, 1.55], [0.25, 8.18, 3.52], [0.78, 1.45, 3.81], [5.51, 2.94, 4.73], [8.34, 9.7, 9.1], [10.06, 8.65, 0.37], [2.2, 9.9, 4.06], [6.91, 8.74, 1.28], [9.62, 6.36, 5.25], [7.77, 4.61, 3.33], [7.09, 9.53, 3.84], [10.55, 1.23, 9.82], [6.79, 1.42, 2.79], [5.93, 8.44, 9.84], [6.98, 6.78, 5.35], [3.3, 1.39, 10.42], [3.56, 8.13, 2.0], [1.23, 6.44, 6.44], [8.86, 2.22, 4.45], [2.5, 7.04, 4.31], [2.19, 6.75, 9.31], [0.53, 4.86, 3.72], [5.61, 6.32, 2.29], [1.86, 2.02, 8.26], [9.46, 10.46, 3.39], [4.8, 8.34, 4.34], [7.36, 6.52, 8.01], [2.82, 4.74, 7.51], [2.45, 2.88, 5.4], [3.18, 9.07, 10.05], [7.03, 0.8, 5.77], [3.14, 8.39, 6.69], [6.36, 9.1, 6.94], [7.58, 3.94, 6.19], [7.36, 5.79, 0.17], [10.22, 6.4, 8.49], [3.34, 1.94, 3.07], [8.5, 0.05, 0.79], [8.62, 6.83, 2.45]], "Zn": [[4.75, 4.69, 1.22], [5.48, 9.26, 2.6], [1.45, 1.33, 2.03], [3.72, 3.76, 4.13]]}}, "density": {"method": "The volume that VASP's r²SCAN+rVV10 gave after the learned potential's quench.", "known_error": "It was 4% from the measured density (root mean square) in 45 oxide glasses and dense films.", "g_per_cm3": 5.88}, "thermal_conductivity": {"method": "Calculated by the harmonic theory of Allen and Feldman, in r²SCAN+rVV10 without spin, by our plane-wave PAW DFT code. That relaxed the cell's atoms again at its volume, to 0.003 eV/Å, and found its force constants by perturbation theory, at 500 eV and Γ. They were interpolated to 4×4×4 wavevectors, with the long-ranged forces of the Born charges. A mode's diffusivity sums its couplings to the others by the heat flux, and we gave that sum's delta function a Gaussian's standard deviation of 1 meV, which is four spacings of the lower half of the modes. The modes have Bose–Einstein statistics, and the structure is frozen at every temperature. Anharmonicity, the long free paths of sound waves, any electrons' heat and a film's interfaces are left out.", "known_error": "It usually reads low, and it failed its check on films. For about 55 bulk oxide glasses at room temperature, it gave a median 0.8 of the measured value, and 0.65 to 1.1 for eight in ten. About a quarter of those were measured as diffusivities, which we multiplied by our own heat capacities. For 19 oxide and nitride films the median was 0.8 too, but that range was 0.5 to 1.6, and it predicted the changes between one laboratory's films no better than assuming none. In–Zn and In–Ga–Zn oxides read 0.45 to 0.75, and no oxide of Hf or Zr could be checked. Other temperatures are nearly unchecked, and the cold values can be much lower still, as Si₃N₄'s was at 100 K.", "at_300_k_w_per_m_k": 0.876, "along_x_y_and_z_at_300_k_w_per_m_k": [0.833, 0.914, 0.88], "by_temperature_w_per_m_k": {"100 K": 0.487, "150 K": 0.645, "200 K": 0.751, "250 K": 0.825, "300 K": 0.876, "400 K": 0.938, "500 K": 0.972, "600 K": 0.993}}, "dielectric_response": {"method": "Perturbation theory in r²SCAN+rVV10 by our DFT code, on a shifted 2×2×2 mesh, with the ions' part from the harmonic modes at Γ. One soft mode can dominate that part in a cell.", "known_error": "These weren't themselves checked against measurements. In 356 oxide cells both constants were a median 2% above those of a method in VASP, whose static constant erred by about 25% against measured oxides. That one was 1.6 to 1.8 times too high for five of nine films with much La or Zr, and only 0.4 to 0.6 of the four highest measured constants, those of Nb₂O₅, SrTa₂O₆, LaLuO₃ and a bismuth borate.", "electronic_dielectric_constant": 3.95, "static_dielectric_constant": 15.5, "mean_born_charges_e": {"Ga": 3.0, "In": 3.25, "O": -2.06, "Zn": 2.19}}, "run_times": ["r²SCAN+rVV10 relaxation, perturbation theory with a field and Allen–Feldman sums in our DFT code (103 atoms): 596 s on 16 vCPUs (AMD EPYC)."]}